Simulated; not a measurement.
{"formula": "TaOBr2Cl", "space_group": "C2/m", "property": "effective masses", "method": {"name": "r²SCAN+rVV10 without spin–orbit coupling or phonons, as the bare bands' conductivity masses, averaged over each edge's carriers at 300 K", "program": "The DFT code and BoltzTraP2 26.3.1"}, "notes": ["A carrier's mass is the harmonic mean over directions.", "The distance to the next band is the least at one k-point, among the states within 0.1 eV of the edge.", "Spin–orbit coupling on its heavy atoms can change the masses markedly.", "Coordinates of k are in the reciprocal axes of the conventional cell.", "The remaining notes are on the crystal's structure and ground state.", "The gap of a halide in r²SCAN+rVV10 is typically 25 to 35% too narrow, by our tests.", "With spin–orbit coupling a gap in r²SCAN+rVV10 is usually too narrow, so it needn't be nearer the real one than the gap without."], "caution": "Some of these results are doubtful; see the notes after them.", "structure": {"cell": {"a": 13.228, "b": 3.804, "c": 11.538, "beta": 121.75}, "sites": [["Ta", "4i", 0.132, 0, 0.2016], ["O", "4i", 0.3808, 0, 0.8197], ["Br", "4i", 0.1081, 0, 0.9543], ["Br", "4i", 0.3469, 0, 0.31], ["Cl", "4i", 0.1157, 0, 0.3885]], "relaxed_in": "r²SCAN+rVV10", "starting_structure": "a calculated one from the Open Quantum Materials Database"}, "values": {"electron_mass_mₑ": 3.1, "electron_masses_by_direction_mₑ": {"along b": 1.5, "at 19° from the normal to the ab plane": 4.9, "at 19° from a": 10}, "electron_density_of_states_mass_mₑ": 4.8, "effective_density_of_conduction_states_at_300_K_per_cm3": 2.6e+20, "conduction_bottom_at": "Γ", "distance_to_the_next_conduction_band_eV": 0.0, "hole_mass_mₑ": 2.1, "hole_masses_by_direction_mₑ": {"along b": 0.75, "at 4° from the normal to the bc plane": 21, "at 4° from c": 31}, "hole_density_of_states_mass_mₑ": 5.2, "effective_density_of_valence_states_at_300_K_per_cm3": 3e+20, "valence_top_at": "Γ", "distance_to_the_next_valence_band_eV": 0.02}, "ground_state": {"method": "r²SCAN+rVV10", "program": "dft", "energy_above_hull_meV_per_atom": 2, "magnetic_order": "none"}, "notes_on_the_results": {"notes": ["With spin–orbit coupling the conduction bottom is at a point near k = (0.25, 0, −0.08), so the electrons' masses may differ from these."], "on_the_method": {"known_error": "We have no test on bands as narrow as its electrons', whose masses depend strongly on the functional, and whose real carriers often hop as small polarons, while in our tests the holes' masses of nine semiconductors were 13% off HSE06's."}}, "run_times": {"this_property": ["r²SCAN+rVV10 single point with band energies, 6 runs (10 atoms, 36 k-points): from 5 s (bands at 56 k-points) to 14 s (bands at 320 k-points) on 16 vCPUs (Intel Xeon), summing to 68 s.", "r²SCAN+rVV10 single point with band energies (10 atoms, 36 k-points, bands at 1 k-point): 10 s on 4 vCPUs (Intel Xeon).", "BoltzTraP2, band interpolation and Boltzmann transport (10 atoms, 9 bands, 643 irreducible k-points): 47 s on 4 vCPUs (AMD EPYC).", "Together these used 22 vCPU-minutes."]}}